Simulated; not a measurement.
{"title": "On fluorinated monoclinic ZrO₂(-111), with 18.0 F per nm², AlCl(CH₃)₂ hands one Cl to one Zr atom that has 2 already, and leaves with one of the surface's halogen atoms", "sort": "barrier of a ligand exchange", "process": "A model of a step in thermal atomic layer etching. Materials and reagents are varied systematically, so this pair needn't be a known or workable etch.", "equation": "F* + AlCl(CH₃)₂ → Cl* + AlF(CH₃)₂", "notation": "A star marks what is bound to the surface. Each gas is the one written molecule, though some would condense or form dimers, as those of Al and Ga do strongly.", "surface": "fluorinated monoclinic ZrO₂(-111), with 18.0 F per nm². The reacting atom is one of the top Zr atoms, chosen for its bonds to F. Before any exchange it has 5 F and 3 O as neighbours, of which 1 F is terminal. Only paths that hand the ligand to that atom were searched. It already carries 2 Cl in place of as many of the surface's F, in the lowest form that a search with the potential and DFT's relaxations found. That state may be metastable, since the learned potential met a form 0.70 eV below its own lowest, in which a ligand was no longer bonded to the reacting atom, and which DFT didn't calculate.", "series": [{"series": "On fluorides and fluorinated surfaces, AlCl(CH₃)₂ hands one Cl to a metal atom that has 2 already, and leaves with one of the surface's halogen atoms", "what_changes": "the surface", "here": "fluorinated monoclinic ZrO₂(-111), with 18.0 F per nm²"}, {"series": "On fluorinated monoclinic ZrO₂(-111), with 18.0 F per nm², a reagent hands one Cl to one Zr atom that has 2 already, and leaves with one of the surface's halogen atoms", "what_changes": "the reagent", "here": "AlCl(CH₃)₂"}, {"series": "On fluorinated monoclinic ZrO₂(-111), with 18.0 F per nm², AlCl(CH₃)₂ hands one Cl after another to one Zr atom", "what_changes": "the number that the atom has already", "here": 2}], "method": {"slab": "The slab was cut from the bulk crystal, with 3 trilayers, of which the lowest is held. Some of the top layer's O were each exchanged for two F, at places that were sought with the learned potential PET-MAD and ranked in r²SCAN+rVV10. That layer is an oxyfluoride, with about a quarter of the F below the surface. Its back has the same ending, which is held too. For this record DFT relaxed all but the 48 held atoms of the slab's 132 (Zr₃₆O₄₈Cl₂F₄₆), in a periodic cell of 11.97 by 12.18 Å at 114° (1.33 nm²) that is 27.5 Å high.", "dft": "Plane-wave PAW DFT, with a cutoff of 570 eV (around which the plane waves fade out), the Γ point alone, Gaussian smearing of 0.02 eV and a dipole correction. Each gas is one molecule in a box, at the same cutoff. Structures were converged on r²SCAN+rVV10's own forces, to 0.03 eV/Å unless a doubt says otherwise, by our optimiser, in which a learned potential only chooses the next point. Each energy is then a single point with a search for lower electronic states, magnetic ones included. The values in HSE06-D3(BJ), rev-vdW-DF2, RPBE and ωB97M-V are such single points on r²SCAN+rVV10's structures, and not those methods' own minima or saddles. RPBE has no dispersion term, so can put a state that dispersion binds, as it does a large adsorbed molecule, far too high.", "search": "Paths were searched with the potential PET-MAD (PET-MAD-S 1.6, learned from r²SCAN without spin), with D3(BJ) added. From 16 choices of reacting atoms it relaxed 249 poses with the bonds half made, tried to climb from 46 of them to saddles, and drove the bonds from 20 other starts, and found 30 paths, repeats included. The choices were of these sorts: Al goes to a terminal F that isn't bonded to that Zr atom; Al goes to a bridging F of the same Zr atom; Al goes to a bridging F that isn't bonded to that Zr atom. 5 of the lowest paths were then tried in DFT. The record gives one that runs downhill from the gas if there is one, and otherwise the lowest, preferring those without side reactions. Each saddle has a negative curvature in DFT, and was followed down on both sides. A lower path, or another reaction altogether, may exist. Any barrier between the gas and the path's start wasn't searched for in DFT. Where a path's products lie above its saddle, it was ranked mostly by their energy in the potential. The potential also searched for deeper bound states, from about 30 starts in which the ligand had already passed.", "zero_point_terms": "They are harmonic, from the vibrations of 14 atoms at and around the reacting bonds, with all the others held.", "warnings": "The optimiser's points go through the program's interface for dynamics, which can warn of a trajectory's energy whenever the search jumps to an unrelated structure. A real change of electronic state at a given structure shows against its single point, and is then listed as a doubt."}, "known_errors": ["This sort missed our check against the temperatures at which chlorosilanes begin to exchange Cl for F on fluoride powders, which tests only an order. Over 14 cases, the path's highest point over the free reagent in r²SCAN+rVV10 put 16 of 22 like pairs (73%) in the measured order, where the mark was 75% and chance gives 50%. No other reagent or sort of surface was tested. Si(CH₃)₄, which doesn't react, lay above SiCl₄ on 5 of the 5 fluorides that have both values, where the mark was 5 of 6. No single step's measured barrier was found.", "A search with twice the effort and another seed led DFT to a highest saddle or a product over 0.1 eV lower in 8 of 28 repeated cases (by up to 1.19 eV), and to another sort of outcome in 3. On bare oxides alone, it found a lower one in 4 of 7. A finer k-mesh changed 14 cases' energies by 0.003 eV on average (0.4% of their mean size), and by at most 0.01.", "Molecules and crystals passed our check of the changes between like cases, against measured or tabulated enthalpies, which include the vibrations that these energies lack. r²SCAN+rVV10's mean errors, with their shares of the enthalpies' mean size, were 0.17 eV (5%) for 19 sublimations of halides, 0.10 eV (9%) for 13 gaseous dimers and adducts, 0.31 eV (33%) for 9 gas reactions that each exchange two to four F for Cl (half of it from InF₃ alone) and 0.33 eV (35%) for 4 reactions that form gaseous acetylacetonates. In the first two groups its values mostly lie above the enthalpies. On r²SCAN+rVV10's structures the four shares were 4, 8, 50 and 52% in HSE06-D3(BJ); 11, 10, 39 and 46% in rev-vdW-DF2; 43, 42, 41 and 53% in RPBE; 4, 5, 35 and 24% in ωB97M-V.", "Energies are electronic ones, extrapolated to no smearing, with no zero-point, thermal or entropy terms and no spin–orbit coupling. They hold for this slab and coverage, and the slab's size wasn't varied for this case."], "reacting_bonds": {"site_and_mechanism": "Al goes to a bridging F that isn't bonded to that Zr atom", "bonds_to_form": ["Cl134–Zr112", "Al133–F123"], "bonds_to_break": ["Al133–Cl134"], "bonds_free_to_break_or_stay": ["F123–Zr103", "F123–Zr106"]}, "outcome": "One saddle was found on the path. This path's largest rise is from the path's start to the products apart. Off this path, a larger rise is the leaving molecule's desorption (with any later settling of the surface), after the exchange, from the most strongly bound state that a separate search found.", "values": [{"quantity": "barrier", "definition": "The energy of the saddle less that of the path's start.", "eV": {"r²SCAN+rVV10": 0.79, "HSE06-D3(BJ)": 0.85, "rev-vdW-DF2": 0.76, "RPBE": 0.93, "ωB97M-V": 0.78}, "agreement": "The slab's 4 methods with dispersion span 0.09 eV, or 11% of r²SCAN+rVV10's value.", "zero_point_term_to_add_eV": {"r²SCAN+rVV10": 0.0}}, {"quantity": "saddle's energy from the gas", "definition": "The energy of the saddle less that of the reactants apart. It's negative where the saddle lies below the gas's level.", "eV": {"r²SCAN+rVV10": -0.67, "HSE06-D3(BJ)": -0.68, "rev-vdW-DF2": -0.41, "RPBE": 0.93, "ωB97M-V": -0.72}, "agreement": "The slab's 4 methods with dispersion agree on the sign, and span 0.31 eV, or 46% of r²SCAN+rVV10's value. RPBE, without dispersion, has the opposite sign to r²SCAN+rVV10.", "zero_point_term_to_add_eV": {"r²SCAN+rVV10": 0.05}}, {"quantity": "reverse barrier", "definition": "The energy of the saddle less that of the path's end.", "eV": {"r²SCAN+rVV10": 0.35, "HSE06-D3(BJ)": 0.38, "rev-vdW-DF2": 0.39, "RPBE": 0.55, "ωB97M-V": 0.32}, "agreement": "The slab's 4 methods with dispersion span 0.07 eV, or 20% of r²SCAN+rVV10's value.", "zero_point_term_to_add_eV": {"r²SCAN+rVV10": 0.0}}, {"quantity": "largest rise", "definition": "Each method's own largest rise from one state to a later one, between the reactants and the products, among the path's states that it calculated. In r²SCAN+rVV10 it's from the path's start to the products apart.", "eV": {"r²SCAN+rVV10": 1.61, "HSE06-D3(BJ)": 1.55, "rev-vdW-DF2": 1.26, "RPBE": 0.93, "ωB97M-V": 1.63}, "agreement": "The slab's 4 methods with dispersion span 0.37 eV, or 23% of r²SCAN+rVV10's value.", "zero_point_term_to_add_eV": {"r²SCAN+rVV10": -0.06}}, {"quantity": "adsorption energy", "definition": "The energy of the path's start less that of the reactants apart. It's negative where the gas binds. That state is a chemically bound adduct, with Al133–F129 formed. Only places near the reacting sites were searched.", "eV": {"r²SCAN+rVV10": -1.46, "HSE06-D3(BJ)": -1.53, "rev-vdW-DF2": -1.17, "RPBE": 0.0, "ωB97M-V": -1.5}, "agreement": "The slab's 4 methods with dispersion agree on the sign, and span 0.36 eV, or 25% of r²SCAN+rVV10's value.", "zero_point_term_to_add_eV": {"r²SCAN+rVV10": 0.05}}, {"quantity": "reaction energy", "definition": "The energy of the products apart less that of the reactants apart. It's negative where the step releases energy. The surface after was relaxed from this path's end, and may not be in its lowest form.", "eV": {"r²SCAN+rVV10": 0.15, "HSE06-D3(BJ)": 0.02, "rev-vdW-DF2": 0.1, "RPBE": 0.26, "ωB97M-V": 0.13}, "agreement": "The slab's 4 methods with dispersion agree on the sign, and span 0.13 eV, or 87% of r²SCAN+rVV10's value. RPBE, without dispersion, has the same sign as r²SCAN+rVV10.", "zero_point_term_to_add_eV": {"r²SCAN+rVV10": -0.01}}, {"quantity": "reaction energy before anything leaves", "definition": "The energy of the path's end less that of the reactants apart.", "eV": {"r²SCAN+rVV10": -1.02, "HSE06-D3(BJ)": -1.06, "rev-vdW-DF2": -0.79, "RPBE": 0.38, "ωB97M-V": -1.04}, "agreement": "The slab's 4 methods with dispersion agree on the sign, and span 0.27 eV, or 26% of r²SCAN+rVV10's value. RPBE, without dispersion, has the opposite sign to r²SCAN+rVV10.", "zero_point_term_to_add_eV": {"r²SCAN+rVV10": 0.05}}, {"quantity": "desorption energy of what leaves", "definition": "The energy of the products apart less that of the path's end. It includes the surface's relaxation afterwards, and no barrier to it was searched for.", "eV": {"r²SCAN+rVV10": 1.17, "HSE06-D3(BJ)": 1.08, "rev-vdW-DF2": 0.89, "RPBE": -0.12, "ωB97M-V": 1.17}, "agreement": "The slab's 4 methods with dispersion agree on the sign, and span 0.28 eV, or 24% of r²SCAN+rVV10's value. RPBE, without dispersion, has the opposite sign to r²SCAN+rVV10.", "zero_point_term_to_add_eV": {"r²SCAN+rVV10": -0.06}}, {"quantity": "energy of the deepest bound state that a separate search found", "definition": "From the reactants apart. The potential proposed it, and DFT relaxed it. The way into it wasn't calculated. In it the exchange is done, and the molecule that is to leave is still adsorbed. It has the bonds Zr103–Cl134 2.40, Zr107–F127 2.13, F127–Al133 1.85, F130–Al133 1.85, Al133–C135 1.94 and Al133–C139 1.93 Å.", "eV": {"r²SCAN+rVV10": -1.84, "HSE06-D3(BJ)": -1.88, "rev-vdW-DF2": -1.46, "RPBE": 0.18, "ωB97M-V": -1.92}, "agreement": "The slab's 4 methods with dispersion agree on the sign, and span 0.46 eV, or 25% of r²SCAN+rVV10's value. RPBE, without dispersion, has the opposite sign to r²SCAN+rVV10."}, {"quantity": "rise from that state", "definition": "The energy of the leaving gas and the surface after the step, less that state's. It is the leaving molecule's desorption (with any later settling of the surface), after the exchange, from the most strongly bound state that a separate search found. It matters only if the molecule reaches that state. The other values count from the path's own states.", "eV": {"r²SCAN+rVV10": 1.98, "HSE06-D3(BJ)": 1.9, "rev-vdW-DF2": 1.56, "RPBE": 0.08, "ωB97M-V": 2.05}, "agreement": "The slab's 4 methods with dispersion span 0.49 eV, or 25% of r²SCAN+rVV10's value."}], "rate_constants": {"about": "log₁₀ of rates in s⁻¹ over one saddle at one site, by harmonic transition-state theory. Each takes its method's energies, and r²SCAN+rVV10's quantum vibrations of the atoms that the zero-point terms cover, with those under 50 cm⁻¹ raised to that. The spread is that of the methods with dispersion. It isn't the whole error, since tunnelling, other paths, anharmonic motion and the other atoms' entropy are left out. None is given where a barrier is too low for the theory, or from a molecule that the method binds by under 3kT. They haven't been checked against measurements, and aren't rates of growth or etching.", "tables": [{"of": "From the gas over the saddle. It's for a free site and an ideal gas at 1 Torr, and holds while adsorbed molecules mostly desorb again. None is given where they would mostly fill the site. The products lie above this saddle, so the whole step can be far slower.", "rates": [{"celsius": 150, "log10_per_second": {"r²SCAN+rVV10": null, "HSE06-D3(BJ)": null, "rev-vdW-DF2": 2.9, "RPBE": -12.9, "ωB97M-V": null}}, {"celsius": 250, "log10_per_second": {"r²SCAN+rVV10": null, "HSE06-D3(BJ)": null, "rev-vdW-DF2": 2.2, "RPBE": -10.6, "ωB97M-V": null}}, {"celsius": 350, "log10_per_second": {"r²SCAN+rVV10": 3.9, "HSE06-D3(BJ)": 4.0, "rev-vdW-DF2": 1.7, "RPBE": -9.0, "ωB97M-V": 4.2}, "spread_in_decades": 2.5}]}, {"of": "From the path's start over the saddle. The molecule can desorb instead, so this doesn't rank gases by how readily they react. The products lie above this saddle, so the whole step can be far slower.", "rates": [{"celsius": 150, "log10_per_second": {"r²SCAN+rVV10": 2.6, "HSE06-D3(BJ)": 1.9, "rev-vdW-DF2": 3.0, "RPBE": null, "ωB97M-V": 2.7}, "spread_in_decades": 1.1}, {"celsius": 250, "log10_per_second": {"r²SCAN+rVV10": 4.4, "HSE06-D3(BJ)": 3.8, "rev-vdW-DF2": 4.7, "RPBE": null, "ωB97M-V": 4.5}, "spread_in_decades": 0.9}, {"celsius": 350, "log10_per_second": {"r²SCAN+rVV10": 5.6, "HSE06-D3(BJ)": 5.2, "rev-vdW-DF2": 5.9, "RPBE": null, "ωB97M-V": 5.7}, "spread_in_decades": 0.7}]}, {"of": "Backwards from the path's end over the saddle. The molecule can desorb instead, so this doesn't rank gases by how readily they react.", "rates": [{"celsius": 150, "log10_per_second": {"r²SCAN+rVV10": 7.8, "HSE06-D3(BJ)": 7.5, "rev-vdW-DF2": 7.3, "RPBE": null, "ωB97M-V": 8.1}, "spread_in_decades": 0.8}, {"celsius": 250, "log10_per_second": {"r²SCAN+rVV10": 8.6, "HSE06-D3(BJ)": 8.3, "rev-vdW-DF2": 8.2, "RPBE": null, "ωB97M-V": 8.9}, "spread_in_decades": 0.7}, {"celsius": 350, "log10_per_second": {"r²SCAN+rVV10": 9.1, "HSE06-D3(BJ)": 8.9, "rev-vdW-DF2": 8.8, "RPBE": null, "ωB97M-V": 9.4}, "spread_in_decades": 0.6}]}]}, "notes": ["Once the gas had left, the ligand moved to another atom, from Zr112 to Zr103."], "states": {"about": "All of these are r²SCAN+rVV10's, unless a key names another method. An atom's number is its place in the cell, and a bonded neighbour is any atom within about 1.3 times the sum of the covalent radii, which at a saddle can be a mere contact. Energies count from the surface before the step, with any arriving gas far away. An imaginary wavenumber is from DFT's curvature along a direction that the optimiser's model gave, so its size is a lower limit. A slab's gap and edges are those of the whole thin slab at its k-points, surface states and underside included, so they aren't the material's own. Where a molecule has no bound empty level, its LUMO is a state of its box. The dipole is the whole cell's, and is positive where its positive end is on top.", "in_order": [{"state": "the surface before the step", "is": "a minimum", "lengths_Å": {"F123–Zr103": 2.01, "F123–Zr106": 2.36}, "bonded_neighbours_Å": {"Zr103": "O109 1.98, O82 1.99, O91 2.23, F123 2.01, F115 2.07, F94 2.13, F100 2.36", "Zr106": "F126 1.90, F121 2.04, F100 2.21, F94 2.30, F123 2.36, O110 2.15, O92 2.22, O79 2.45, O89 2.55", "Zr112": "O109 2.04, O86 2.20, O88 2.23, F102 2.20, F118 2.20, F117 2.37, Cl131 2.37, Cl132 2.80", "F123": "Zr103 2.01, Zr106 2.36"}, "bader_charges_e": {"Zr103": 2.74, "Zr106": 2.78, "Zr112": 2.66, "F123": -0.72}, "gap_eV": {"r²SCAN+rVV10": 3.45, "HSE06-D3(BJ)": 4.39}, "band_edges_from_the_vacuum_eV": {"r²SCAN+rVV10": {"highest_filled": -8.51, "lowest_empty": -5.06}, "HSE06-D3(BJ)": {"highest_filled": -9.17, "lowest_empty": -4.78}}, "dipole_e_Å": -0.06}, {"state": "the arriving gas", "is": "a molecule of AlC₂H₆Cl", "lengths_Å": {"Al133–Cl134": 2.11}, "bonded_neighbours_Å": {"Al133": "C139 1.94, C135 1.94, Cl134 2.11", "Cl134": "Al133 2.11"}, "bader_charges_e": {"Al133": 2.36, "Cl134": -0.85}, "homo_lumo_gap_eV": {"r²SCAN+rVV10": 5.82, "HSE06-D3(BJ)": 6.49}}, {"state": "the path's start", "is": "a minimum", "energy_eV": -1.46, "lengths_Å": {"Cl134–Zr112": 4.39, "Al133–F123": 3.28, "Al133–Cl134": 2.32, "F123–Zr103": 2.06, "F123–Zr106": 2.17}, "bonded_neighbours_Å": {"Zr103": "O109 1.97, O82 2.10, O91 2.33, F123 2.06, F115 2.09, F94 2.14, F100 2.43, Cl134 2.69", "Zr106": "F126 1.92, F121 2.08, F123 2.17, F100 2.22, F94 2.40, O110 2.16, O92 2.22, O79 2.41, O89 2.44", "Zr112": "O109 2.04, O86 2.19, O88 2.23, F102 2.19, F118 2.21, F117 2.36, Cl131 2.37, Cl132 2.78", "F123": "Zr103 2.06, Zr106 2.17", "Al133": "F129 1.84, C135 1.94, C139 1.94, Cl134 2.32", "Cl134": "Al133 2.32, Zr103 2.69"}, "bader_charges_e": {"Zr103": 2.74, "Zr106": 2.78, "Zr112": 2.65, "F123": -0.73, "Al133": 2.42, "Cl134": -0.75, "sum over the atoms from the gas": 0.17}, "gap_eV": {"r²SCAN+rVV10": 2.07, "HSE06-D3(BJ)": 3.0}, "dipole_e_Å": 0.09, "other_bonds_since_the_reactants": "Zr103–Cl134 and F129–Al133 formed"}, {"state": "the saddle", "is": "a saddle", "energy_eV": -0.67, "lengths_Å": {"Cl134–Zr112": 3.31, "Al133–F123": 1.98, "Al133–Cl134": 2.89, "F123–Zr103": 2.23, "F123–Zr106": 2.37}, "angles_deg": {"Al133–Cl134–Zr112": 150, "Cl134–Al133–F123": 62, "Zr103–F123–Al133": 119, "Zr106–F123–Al133": 137}, "imaginary_wavenumber_per_cm": 74, "bonded_neighbours_Å": {"Zr103": "O109 1.97, O82 2.15, O91 2.26, F115 2.08, F94 2.10, F123 2.23, F100 2.53, Cl134 2.54", "Zr106": "F126 1.93, F121 2.05, F100 2.23, F94 2.26, F123 2.37, O110 2.15, O92 2.18, O79 2.38, O89 2.50", "Zr112": "O109 2.07, O86 2.28, O88 2.30, F118 2.16, F102 2.19, F117 2.39, Cl131 2.38, Cl132 2.69", "F123": "Al133 1.98, Zr103 2.23, Zr106 2.37", "Al133": "F129 1.86, F123 1.98, C135 1.93, C139 1.94", "Cl134": "Zr103 2.54"}, "bader_charges_e": {"Zr103": 2.71, "Zr106": 2.79, "Zr112": 2.66, "F123": -0.84, "Al133": 2.44, "Cl134": -0.65}, "gap_eV": {"r²SCAN+rVV10": 2.15, "HSE06-D3(BJ)": 3.07}, "dipole_e_Å": 0.11, "other_bonds_since_the_reactants": "F129–Al133 formed"}, {"state": "the path's end", "is": "a minimum", "energy_eV": -1.02, "lengths_Å": {"Cl134–Zr112": 2.57, "Al133–F123": 1.82, "Al133–Cl134": 3.75, "F123–Zr103": 2.13, "F123–Zr106": 3.25}, "bonded_neighbours_Å": {"Zr103": "O109 1.97, O82 2.31, O91 2.32, F115 2.09, F123 2.13, F94 2.17, F127 2.22, F100 2.54, Cl134 2.62", "Zr106": "F126 1.92, F121 2.09, F100 2.22, F94 2.23, O110 2.15, O92 2.15, O79 2.28, O89 2.31", "Zr112": "O109 2.11, O86 2.39, O88 2.49, F118 2.13, F102 2.23, F117 2.48, Cl131 2.39, Cl134 2.57, Cl132 2.74", "F123": "Al133 1.82, Zr103 2.13", "Al133": "F123 1.82, F129 1.83, C135 1.93, C139 1.94", "Cl134": "Zr112 2.57, Zr103 2.62"}, "bader_charges_e": {"Zr103": 2.74, "Zr106": 2.77, "Zr112": 2.62, "F123": -0.85, "Al133": 2.46, "Cl134": -0.57}, "gap_eV": {"r²SCAN+rVV10": 2.27, "HSE06-D3(BJ)": 3.21}, "dipole_e_Å": 0.16, "other_bonds_since_the_reactants": "Zr103–F127, Zr103–Cl134 and F129–Al133 formed"}, {"state": "the surface after the step", "is": "a minimum", "lengths_Å": {"Cl134–Zr112": 4.33}, "bonded_neighbours_Å": {"Zr103": "O109 1.98, O82 2.04, O91 2.20, F115 2.07, F94 2.13, F100 2.34, Cl134 2.41", "Zr106": "F126 1.91, F121 2.06, F100 2.21, F94 2.24, O110 2.13, O92 2.19, O79 2.39, O89 2.44", "Zr112": "O109 2.02, O86 2.24, O88 2.25, F118 2.18, F102 2.18, F117 2.35, Cl131 2.36, Cl132 2.81", "Cl134": "Zr103 2.41"}, "bader_charges_e": {"Zr103": 2.67, "Zr106": 2.77, "Zr112": 2.66, "Cl134": -0.59}, "gap_eV": {"r²SCAN+rVV10": 3.43, "HSE06-D3(BJ)": 4.37}, "band_edges_from_the_vacuum_eV": {"r²SCAN+rVV10": {"highest_filled": -8.56, "lowest_empty": -5.13}, "HSE06-D3(BJ)": {"highest_filled": -9.22, "lowest_empty": -4.85}}, "dipole_e_Å": -0.11, "other_bonds_since_the_reactants": "Zr103–Cl134 formed"}, {"state": "the leaving gas", "is": "a molecule of AlC₂H₆F", "lengths_Å": {"Al133–F123": 1.66}, "bonded_neighbours_Å": {"F123": "Al133 1.66", "Al133": "F123 1.66, C135 1.94, C139 1.94"}, "bader_charges_e": {"F123": -0.89, "Al133": 2.41}, "homo_lumo_gap_eV": {"r²SCAN+rVV10": 6.15, "HSE06-D3(BJ)": 6.67}}]}, "structures": {"about": "Positions in Å of the reacting groups and the atoms that hold them, with the vacuum along +z. The minima and saddles are r²SCAN+rVV10's. The slab is periodic in its plane, so two bonded atoms may be printed a cell apart.", "the path's start": "O82 5.14 10.32 12.75; O91 3.11 11.11 13.92; F94 7.15 11.26 13.90; F100 6.30 8.67 14.37; Zr103 5.25 10.82 14.78; Zr106 8.37 9.38 14.75; O109 4.75 12.72 14.95; Zr112 5.64 14.54 15.15; F115 4.04 9.17 15.23; F123 6.84 10.30 15.98; F127 2.19 12.11 16.15; F129 5.30 7.89 16.91; Al133 5.11 8.94 18.41; Cl134 4.52 10.93 17.37; C135 6.88 9.13 19.17; H136 7.38 8.15 19.24; H137 7.52 9.78 18.58; H138 6.84 9.54 20.18; C139 3.48 8.31 19.25; H140 2.65 8.26 18.54; H141 3.60 7.31 19.68; H142 3.17 8.97 20.06", "the saddle": "O82 5.19 10.40 12.74; O91 3.08 11.05 13.91; F94 7.14 11.17 14.29; F100 6.23 8.64 14.30; Zr103 5.13 10.85 14.84; Zr106 8.31 9.29 14.76; O109 4.68 12.76 14.60; Zr112 5.60 14.50 15.22; F115 3.97 9.24 15.44; F123 6.55 9.84 16.24; F127 2.27 11.96 16.11; F129 5.42 7.73 16.92; Al133 5.87 9.19 17.98; Cl134 5.13 11.87 17.17; C135 7.54 9.07 18.95; H136 7.94 8.06 18.93; H137 8.31 9.73 18.54; H138 7.40 9.35 20.00; C139 4.11 9.36 18.81; H140 3.30 9.55 18.10; H141 3.88 8.43 19.33; H142 4.09 10.17 19.54", "the path's end": "O82 5.19 10.39 12.80; O91 3.03 11.08 13.82; F94 7.10 11.19 14.60; F100 6.24 8.77 14.52; Zr103 5.00 10.92 15.04; Zr106 8.38 9.36 14.66; O109 4.74 12.79 14.47; Zr112 5.67 14.45 15.38; F115 3.87 9.19 15.38; F123 5.88 9.87 16.67; F127 3.16 11.65 16.06; F129 5.12 7.52 17.04; Al133 5.45 8.91 18.16; Cl134 5.68 12.48 17.03; C135 7.04 8.55 19.20; H136 7.51 7.62 18.89; H137 7.78 9.34 19.07; H138 6.82 8.48 20.27; C139 3.73 9.57 18.77; H140 3.01 9.76 17.97; H141 3.25 8.84 19.45; H142 3.83 10.50 19.34", "the deeper bound state": "O79 1.03 -1.68 12.44; O82 -1.88 -0.98 12.74; O86 -0.17 3.12 13.40; O88 -3.07 3.75 13.70; O89 2.56 0.11 13.70; O91 -3.78 0.05 13.97; O92 1.73 -3.70 13.84; F94 -0.20 0.73 13.27; Zr99 1.42 1.89 14.12; F100 -0.47 -2.20 14.79; F102 0.01 5.31 14.66; Zr103 -1.63 -0.17 14.70; Zr106 1.63 -1.68 14.63; Zr107 -4.18 2.06 14.53; O109 -2.16 1.74 14.94; O110 3.65 -2.00 14.35; Zr112 -1.31 3.59 15.13; F115 -2.86 -1.87 15.19; F117 -2.33 5.55 15.31; F118 0.41 2.46 15.76; F121 2.73 -0.62 16.16; F123 0.52 0.00 15.29; F126 2.15 -3.06 16.08; F127 -4.55 0.92 16.30; F130 -7.01 0.49 16.89; Cl131 -0.99 4.10 17.43; Cl132 -4.01 3.71 16.40; Al133 -5.44 0.53 17.87; Cl134 -1.64 -0.29 17.10; C135 -5.00 -1.27 18.42; H136 -4.63 -1.27 19.45; H137 -5.86 -1.94 18.39; H138 -4.22 -1.75 17.82; C139 -5.43 2.05 19.06; H140 -5.98 2.92 18.70; H141 -5.87 1.76 20.02; H142 -4.41 2.37 19.27"}, "run_times": ["search for low forms with the learned potential PET-MAD and D3(BJ), 3 runs (132 atoms): 1,295 to 1,872 s each on 16 vCPUs (AMD EPYC, Intel Xeon).", "r²SCAN+rVV10 relaxation, with the learned potential PET-MAD choosing the steps, 17 runs (132 to 142 atoms): 43 to 284 s each on 16 vCPUs (AMD EPYC, Intel Xeon).", "r²SCAN+rVV10 single point, with a search for lower electronic states, 20 runs (132 to 142 atoms): 85 to 373 s each on 16 vCPUs (AMD EPYC, AMD EPYC 9755, Intel Xeon, Intel Xeon Platinum 8488C).", "search for a molecule's low forms with the learned potential OrbMol-v2, 2 runs (10 atoms): 18 to 21 s each on 8 vCPUs (AMD EPYC).", "search for the step's paths with the learned potential PET-MAD and D3(BJ) (142 atoms): 6,392 s on 16 vCPUs (Intel Xeon).", "r²SCAN+rVV10 relaxation of a molecule in the DFT code, with the learned potential PET-MAD choosing the steps, 3 runs (10 atoms): 19 to 46 s each on 8 vCPUs (AMD EPYC, Intel Xeon).", "r²SCAN+rVV10 single point of a molecule in the DFT code, with a search for lower electronic states, 5 runs (10 atoms): 26 to 80 s each on 8 vCPUs (AMD EPYC, Intel Xeon).", "r²SCAN+rVV10 search for saddles and their ends in the DFT code, with the learned potential PET-MAD choosing the steps (142 atoms): 4,883 s on 16 vCPUs (Intel Xeon).", "rev-vdW-DF2 single point of a molecule in the DFT code, with a search for lower electronic states, 4 runs (10 atoms): 18 to 37 s each on 8 vCPUs (AMD EPYC).", "RPBE single point of a molecule in the DFT code, with a search for lower electronic states, 4 runs (10 atoms): 11 to 38 s each on 8 vCPUs (AMD EPYC, Intel Xeon).", "HSE06-D3(BJ) single point of a molecule in the DFT code, with a search for lower electronic states, 4 runs (10 atoms): 27 to 37 s each on 8 vCPUs (AMD EPYC).", "ωB97M-V single point of a molecule in the DFT code, with a search for lower electronic states, 2 runs (10 atoms): 50 to 199 s each on 8 vCPUs (AMD EPYC, Intel Xeon).", "rev-vdW-DF2 single point, with a search for lower electronic states, 5 runs (132 to 142 atoms): 47 to 82 s each on 16 vCPUs (AMD EPYC).", "RPBE single point, with a search for lower electronic states, 5 runs (132 to 142 atoms): 34 to 122 s each on 16 vCPUs (AMD EPYC, Intel Xeon).", "HSE06-D3(BJ) single point, with a search for lower electronic states, 4 runs (132 atoms): 18 to 21 s each on one H200.", "ωB97M-V single point, with a search for lower electronic states, 3 runs (132 atoms): 46 to 64 s each on one H200.", "rev-vdW-DF2 single points on 4 structures in the DFT code, with a search for lower electronic states (142 atoms): 228 s on 16 vCPUs (AMD EPYC).", "RPBE single points on 4 structures in the DFT code, with a search for lower electronic states (142 atoms): 443 s on 16 vCPUs (Intel Xeon).", "HSE06-D3(BJ) single points on 4 structures in the DFT code, with a search for lower electronic states (142 atoms): 79 s on one H100.", "ωB97M-V single points on 4 structures in the DFT code, with a search for lower electronic states (142 atoms): 193 s on one H100.", "r²SCAN+rVV10 force constants by finite differences in the DFT code, 5 runs (132 to 142 atoms): 216 to 3,213 s each on 16 vCPUs (AMD EPYC, Intel Xeon).", "r²SCAN+rVV10 force constants by finite differences in the DFT code, 2 runs (10 atoms): 241 to 727 s each on 8 vCPUs (AMD EPYC, Intel Xeon).", "search for bound states with the learned potential PET-MAD and D3(BJ) (142 atoms): 392 s on 16 vCPUs (AMD EPYC).", "HSE06-D3(BJ) single point, with a search for lower electronic states (142 atoms): 25 s on one H100.", "ωB97M-V single point, with a search for lower electronic states, 2 runs (132 to 142 atoms): 48 to 50 s each on one H100.", "r²SCAN+rVV10 relaxation of a molecule in the DFT code, with the learned potential OrbMol-v2 choosing the steps, 2 runs (10 atoms): 19 to 28 s each on 16 vCPUs (AMD EPYC).", "a run of the DFT code that needed more memory, 2 runs (10 atoms): 33 to 49 s each on 8 vCPUs (AMD EPYC).", "ωB97M-V single point of a molecule in the DFT code, with a search for lower electronic states, 2 runs (10 atoms): 17 to 19 s each on one H200."]}